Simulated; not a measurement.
{"formula": "Sr3P4", "space_group": "Fdd2", "property": "Raman spectrum", "method": {"name": "harmonic modes at Γ, from force constants by displacements in r²SCAN+rVV10, and Born charges and Raman tensors by perturbation theory in r²SCAN, with Placzek's formula for a powder's areas at 532 nm and 300 K, off resonance", "program": "The DFT code, with our own scripts for the modes, their symmetries and their areas", "known_error": "In our tests on 40 insulators, half of 110 measured Raman lines were met within 1.4%, and nine in ten within 7%; the line of largest area was the one that is measured strongest in 8 of 10 crystals (whose spectra we took from memory), and no efficiency was set against a measured one."}, "notes": ["Strongest means of largest area. Widths aren't calculated, and a narrow line may stand taller.", "Only a few kinds of bond are examined in naming a mode's motion, so it may also stretch others."], "caution": "Some of these results are doubtful; see the notes after them.", "structure": {"cell": {"a": 14.26, "b": 17.33, "c": 5.833}, "sites": [["Sr", "8a", 0, 0, 0], ["Sr", "16b", 0.0022, 0.1684, 0.5048], ["P", "16b", 0.0808, 0.4988, 1.002], ["P", "16b", 0.0915, 0.1726, 0.9948]], "relaxed_in": "r²SCAN+rVV10", "starting_structure": "a measured one from the Crystallography Open Database"}, "values": {"lines_allowed_by_symmetry": 39, "strongest_line_cm-1": 319, "strongest_line_percent_of_area": 21, "strongest_line_efficiency_1e-9_per_cm_per_sr": 3400, "total_efficiency_1e-9_per_cm_per_sr": 16000, "lines": [{"frequency_cm-1": 78, "symmetry": "A2", "area_percent_of_strongest": 3, "kinetic_energy_and_motion": "Sr 80%, P 20%"}, {"frequency_cm-1": 80, "symmetry": "B1", "area_percent_of_strongest": "<1", "kinetic_energy_and_motion": "Sr 97%"}, {"frequency_cm-1": 84, "symmetry": "B2", "area_percent_of_strongest": "<1", "kinetic_energy_and_motion": "Sr 94%"}, {"frequency_cm-1": 90, "symmetry": "B2", "area_percent_of_strongest": 6, "kinetic_energy_and_motion": "Sr 73%, P 27%"}, {"frequency_cm-1": 99, "symmetry": "B1", "area_percent_of_strongest": 6, "kinetic_energy_and_motion": "Sr 86%"}, {"frequency_cm-1": 103, "symmetry": "A2", "area_percent_of_strongest": 2, "kinetic_energy_and_motion": "Sr 79%, P 21%"}, {"frequency_cm-1": 104, "symmetry": "A1", "area_percent_of_strongest": 10, "kinetic_energy_and_motion": "Sr 93%"}, {"frequency_cm-1": 111, "symmetry": "B2", "area_percent_of_strongest": "<1", "kinetic_energy_and_motion": "Sr 97%"}, {"frequency_cm-1": 116, "symmetry": "A2", "area_percent_of_strongest": "<1", "kinetic_energy_and_motion": "Sr 90%"}, {"frequency_cm-1": 117, "symmetry": "A1", "area_percent_of_strongest": 22, "kinetic_energy_and_motion": "Sr 82%, P 18%"}, {"frequency_cm-1": 118, "symmetry": "B1", "area_percent_of_strongest": 7, "kinetic_energy_and_motion": "Sr 85%"}, {"frequency_cm-1": 125, "symmetry": "B1", "area_percent_of_strongest": 14, "kinetic_energy_and_motion": "Sr 92%"}, {"frequency_cm-1": 125, "symmetry": "A1", "area_percent_of_strongest": 40, "kinetic_energy_and_motion": "Sr 87%"}, {"frequency_cm-1": 136, "symmetry": "B2", "area_percent_of_strongest": 11, "kinetic_energy_and_motion": "P 84%, Sr 16%"}, {"frequency_cm-1": 148, "symmetry": "B2", "area_percent_of_strongest": "<1", "kinetic_energy_and_motion": "Sr 83%, P 17%"}, {"frequency_cm-1": 154, "symmetry": "A2", "area_percent_of_strongest": "<1", "kinetic_energy_and_motion": "Sr 100%"}, {"frequency_cm-1": 158, "symmetry": "B1", "area_percent_of_strongest": 4, "kinetic_energy_and_motion": "P 85%, Sr 15%"}, {"frequency_cm-1": 181, "symmetry": "A1", "area_percent_of_strongest": 16, "kinetic_energy_and_motion": "P 66%, Sr 34%"}, {"frequency_cm-1": 184, "symmetry": "B1", "area_percent_of_strongest": 6, "kinetic_energy_and_motion": "P 82%, Sr 18%; shifts P₄ groups"}, {"frequency_cm-1": 188, "symmetry": "B2", "area_percent_of_strongest": 11, "kinetic_energy_and_motion": "P 66%, Sr 34%"}, {"frequency_cm-1": 189, "symmetry": "A2", "area_percent_of_strongest": 7, "kinetic_energy_and_motion": "P 69%, Sr 31%"}, {"frequency_cm-1": 193, "symmetry": "B1", "area_percent_of_strongest": 16, "kinetic_energy_and_motion": "P 81%, Sr 19%; turns P₄ groups"}, {"frequency_cm-1": 195, "symmetry": "A1", "area_percent_of_strongest": 41, "kinetic_energy_and_motion": "P 81%, Sr 19%"}, {"frequency_cm-1": 198, "symmetry": "B2", "area_percent_of_strongest": 4, "kinetic_energy_and_motion": "P 89%"}, {"frequency_cm-1": 206, "symmetry": "A2", "area_percent_of_strongest": 11, "kinetic_energy_and_motion": "P 95%; bends P₄ groups"}, {"frequency_cm-1": 215, "symmetry": "A1", "area_percent_of_strongest": 23, "kinetic_energy_and_motion": "P 88%"}, {"frequency_cm-1": 219, "symmetry": "B2", "area_percent_of_strongest": 13, "kinetic_energy_and_motion": "P 82%, Sr 18%"}, {"frequency_cm-1": 223, "symmetry": "A2", "area_percent_of_strongest": 21, "kinetic_energy_and_motion": "P 96%; bends P₄ groups"}, {"frequency_cm-1": 224, "symmetry": "B1", "area_percent_of_strongest": 6, "kinetic_energy_and_motion": "P 86%"}, {"frequency_cm-1": 242, "symmetry": "A2", "area_percent_of_strongest": 8, "kinetic_energy_and_motion": "P 90%; bends P₄ groups"}, {"frequency_cm-1": 247, "symmetry": "A1", "area_percent_of_strongest": 9, "kinetic_energy_and_motion": "P 96%; bends P₄ groups"}, {"frequency_cm-1": 250, "symmetry": "B1", "area_percent_of_strongest": 19, "kinetic_energy_and_motion": "P 96%; bends P₄ groups"}, {"frequency_cm-1": 257, "symmetry": "B2", "area_percent_of_strongest": 3, "kinetic_energy_and_motion": "P 95%; bends P₄ groups"}, {"frequency_cm-1": 317, "symmetry": "A2", "area_percent_of_strongest": 15, "kinetic_energy_and_motion": "P 100%; stretches P–P"}, {"frequency_cm-1": 319, "symmetry": "A1", "area_percent_of_strongest": 100, "kinetic_energy_and_motion": "P 99%; stretches P–P"}, {"frequency_cm-1": 396, "symmetry": "B2", "area_percent_of_strongest": 23, "kinetic_energy_and_motion": "P 100%; stretches P–P"}, {"frequency_cm-1": 403, "symmetry": "B1", "area_percent_of_strongest": 3, "kinetic_energy_and_motion": "P 99%; stretches P–P"}, {"frequency_cm-1": 403, "symmetry": "A2", "area_percent_of_strongest": "<1", "kinetic_energy_and_motion": "P 99%; stretches P–P"}, {"frequency_cm-1": 407, "symmetry": "A1", "area_percent_of_strongest": 6, "kinetic_energy_and_motion": "P 99%; stretches P–P"}], "optical_modes_by_where_symmetry_allows_them": {"Raman": "10A2", "Raman and infrared": "9A1 + 10B1 + 10B2"}, "mean_electronic_permittivity": 8.33}, "ground_state": {"method": "r²SCAN+rVV10", "program": "dft", "energy_above_hull_meV_per_atom": 0, "magnetic_order": "none"}, "notes_on_the_results": {"notes": ["In the vibration at 319 cm⁻¹, with the largest move of an atom taken as 0.1 Å, the first-order changes of length include −0.01 to +0.19 Å for P–P (2.23 to 2.30 Å long, and changing most at 2.30) and −0.08 to +0.07 Å for Sr–P (3.02 to 3.26 Å long, and changing most at 3.19).", "For the three strongest lines, the sites with at least 15% of the kinetic energy are: P1 (97%) in the A1 line at 319 cm⁻¹; P2 (66%) and P1 (15%) in the A1 line at 195 cm⁻¹; Sr2 (59%) and Sr1 (28%) in the A1 line at 125 cm⁻¹. An element's sites are numbered in the structure's order.", "With a least direct gap of only 1.25 eV in r²SCAN+rVV10, the Raman strengths are rough, and in our test a gap of 1.2 eV gave ZnO the wrong strongest line. They grow fast as a gap narrows, so any error in the gap shows in them, and a laser of 2.33 eV that is near the real gap, or above it, gives other strengths, by resonance.", "Polar modes are given at their transverse frequencies, with only the Raman area that is scattered within about 15 cm⁻¹ of those. Their longitudinal and oblique waves scatter at other frequencies, up to 412 cm⁻¹, and are left out of the lines, the total and the shares.", "A separate calculation of its harmonic spectrum, by frozen waves, found no imaginary mode at its own wavevectors.", "The remaining notes are on the crystal's structure and ground state.", "At its size, the gap in r²SCAN+rVV10 is typically 20 to 40% too narrow, by our tests, and can be under half the real one."]}, "run_times": {"this_property": ["r²SCAN+rVV10 finite-difference Γ-point phonons with their ground state (14 atoms, 81 k-points): 2.1 min on 16 vCPUs (AMD EPYC).", "r²SCAN DFPT permittivity and Born charges with their ground state (14 atoms, 81 k-points, further k-points of its own for the field's response): 36 s on 16 vCPUs (AMD EPYC).", "r²SCAN DFPT Raman tensors and χ⁽²⁾ with their ground state (14 atoms, 24 k-points, 81-point k-mesh for the density and further k-points of its own for the field's response): 5.9 min on 16 vCPUs (AMD EPYC).", "Together these used 2.3 vCPU-hours."]}}